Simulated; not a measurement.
{"formula": "Ag2Hg7P8I6", "space_group": "C2/m", "property": "effective masses", "method": {"name": "r²SCAN+rVV10 without spin–orbit coupling or phonons, as the bare bands' conductivity masses, averaged over each edge's carriers at 300 K", "program": "The DFT code and BoltzTraP2 26.3.1", "known_error": "In our tests against HSE06 with spin–orbit coupling, r²SCAN's mean masses were 8% off for the electrons of 12 semiconductors and 13% off for the holes of nine, which were mostly too light."}, "notes": ["A carrier's mass is the harmonic mean over directions.", "The distance to the next band is the least at one k-point, among the states within 0.1 eV of the edge.", "Coordinates of k are in the reciprocal axes of the conventional cell.", "The remaining notes are on the crystal's structure and ground state.", "r²SCAN+rVV10 puts Cu's and Ag's filled d levels too high, so such a compound's gap is typically 0.6 to 1.1 eV too narrow, and can close."], "structure": {"cell": {"a": 13.153, "b": 11.06, "c": 8.396, "beta": 102.2}, "sites": [["Ag", "4e", 0.25, 0.25, 0], ["Hg", "2c", 0, 0, 0.5], ["Hg", "4i", 0.2713, 0, 0.3702], ["Hg", "8j", 0.0486, 0.3183, 0.2652], ["P", "4i", 0.0852, 0, 0.2433], ["P", "4i", 0.4377, 0, 0.566], ["P", "8j", 0.0795, 0.1581, 0.0792], ["I", "4i", 0.3538, 0, 0.0342], ["I", "8j", 0.162, 0.1978, 0.6491]], "relaxed_in": "r²SCAN+rVV10", "starting_structure": "a measured one from the Crystallography Open Database"}, "values": {"electron_mass_mₑ": 0.54, "electron_masses_by_direction_mₑ": {"along b": 0.39, "at 19° from the normal to the ab plane": 0.42, "at 19° from a": 1.8}, "electron_density_of_states_mass_mₑ": 0.86, "effective_density_of_conduction_states_at_300_K_per_cm3": 2e+19, "conduction_bottom_at": "near k = (0.77, 0, −0.4)", "distance_to_the_next_conduction_band_eV": 0.7, "hole_mass_mₑ": 0.7, "hole_masses_by_direction_mₑ": {"at 6° from the normal to the ab plane": 0.36, "along b": 1.0, "at 6° from a": 2.1}, "hole_density_of_states_mass_mₑ": 1.9, "effective_density_of_valence_states_at_300_K_per_cm3": 6.8e+19, "valence_top_at": "near k = (0.03, 0.54, −0.5)", "distance_to_the_next_valence_band_eV": 0.27}, "ground_state": {"method": "r²SCAN+rVV10", "program": "dft", "energy_above_hull_meV_per_atom": 0, "magnetic_order": "none"}, "run_times": {"this_property": ["r²SCAN+rVV10 single point with band energies, 7 runs (23 atoms, 48 k-points): from 12 s (bands at 2 k-points) to 77 s (bands at 320 k-points) on 16 vCPUs (AMD EPYC), summing to 6.0 min.", "BoltzTraP2, band interpolation and Boltzmann transport (23 atoms, 4 bands, 721 irreducible k-points): 19 s on 4 vCPUs (AMD EPYC).", "Together these used 97 vCPU-minutes."]}}